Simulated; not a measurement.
{"material": "amorphous Zn₅₁In₃₄Si₁₅ oxide", "family": "amorphous oxide semiconductors", "design": {"base": "Zn", "second": "Si", "second_percent": 15, "third": "In", "third_percent": 34, "fourth": null, "fourth_percent": 0}, "nominal_atomic_percent": {"In": 14.66, "O": 56.9, "Si": 6.47, "Zn": 21.98}, "method": "The learned potential PET-MAD-S 1.6 cooled 6 melts of about 100 atoms (starting temperature 2700 to 3100 K) at 60 to 67 K/ps, with its pressure corrected to DFT's, to 45% of their starting temperature, and then to 300 K in a few ps. r²SCAN+rVV10 then relaxed each glass's atoms and volume at 0 K. Springs kept the hot anions from pairing. So fast a quench leaves more disorder than a real glass has, and the composition may really crystallise or unmix. VASP then calculated the cells in r²SCAN+rVV10 at one k-point, without spin. A cell counts as relaxed if no force is over 0.15 eV/Å. A learned potential proposes how the ions follow a strain or a field, and directions in which it slides are pinned. That can leave one cell's modulus a fifth too high. The moduli are Voigt's averages, an upper bound. Neighbours are counted within 1.32 times the cation's usual distance to its three nearest anions, and their means are over the cations. The mean bond length averages each kind of bond's median. The formation energy is from the elements' crystals and molecules, whose runs had their own cutoff and k-meshes, with no correction. The electrons' responses are plain r²SCAN's. ε∞ is from our DFT code, by perturbation theory on a 3×3×3 mesh, with the cells as VASP had relaxed them. The ions' part of κ is VASP's, with Born charges from a finite field at one k-point. The spectrum is VASP's, of independent electrons on a 3×3×3 mesh, with the empty bands raised by HSE06's shift. Tauc's line is fitted where α is 30,000 to 200,000 per cm, and no gap is given where it ends well below the cells' lowest transitions. The index is at 633 nm, from our DFT code's ε∞, with that spectrum's dispersion.", "check_against_measurements": {"summary": "Against measurements on dense films and bulk glasses of oxides and oxynitrides, this method's mean error, and its root-mean-square error in a change, were: density 1% low and 5% (45 cases); Young's modulus 18% low and 21% (29 cases); index 1% high and 3% (34 cases); dielectric constant κ 3% low and 37% (76 cases); Tauc gap 13% low and 23% (31 cases, and 1 with no value). Over amorphous materials of all sorts, they were 1% high and 2% for 50 bond lengths, and 1% high and 13% for 53 coordination numbers. No formation energy or thermal conductivity was compared. Those cases had ε∞ from VASP's finite field at one k-point, so the index and κ with our DFT code's ε∞ haven't been compared with measurements.", "properties": {"density": {"bar": "met", "least_change_taken_as_resolved": "12%"}, "Young's modulus": {"bar": "missed, with an error in a change of 21% (23% among films), against a bar of 11% and 64% for predicting no change", "least_change_taken_as_resolved": "26%"}, "refractive index": {"bar": "missed, with an error in a change of 4.1% among films, against a bar of 3.5% and 19% for predicting no change", "least_change_taken_as_resolved": "7%"}, "dielectric constant κ": {"bar": "missed, with an error in a change of 37% (45% among films), against a bar of 15% and 90% for predicting no change", "least_change_taken_as_resolved": "57%"}, "mean bond length": {"bar": "missed, with an error in a change of 2.7% among films, against a bar of 2% and 22% for predicting no change", "least_change_taken_as_resolved": "4%"}, "mean coordination number": {"bar": "missed, with an error in a change of 13% (15% among films), against a bar of 10% and 69% for predicting no change", "least_change_taken_as_resolved": "17%"}}}, "density_g_per_cm3": {"mean": 5.588, "standard_error": 0.026, "cells": 6}, "youngs_modulus_gpa": {"mean": 94.445, "standard_error": 3.953, "cells": 6}, "refractive_index": {"mean": 2.01, "standard_error": 0.007, "cells": 4}, "static_dielectric_constant": {"mean": 12.321, "standard_error": 0.336, "cells": 4}, "mean_coordination": {"mean": 4.649, "standard_error": 0.029, "cells": 6}, "mean_bond_length_angstrom": {"mean": 2.01, "standard_error": 0.004, "cells": 6}, "formation_energy_ev_per_atom": {"mean": -1.91, "standard_error": 0.011, "cells": 6}, "reuss_lower_bound_on_youngs_modulus_gpa": 84.418, "neighbours": {"In": {"O": {"number": 5.489, "median_distance_angstrom": 2.157}}, "O": {"In": {"number": 1.412, "median_distance_angstrom": 2.157}, "Si": {"number": 0.456, "median_distance_angstrom": 1.635}, "Zn": {"number": 1.652, "median_distance_angstrom": 1.989}}, "Si": {"O": {"number": 4.0, "median_distance_angstrom": 1.635}}, "Zn": {"O": {"number": 4.28, "median_distance_angstrom": 1.989}}}, "notes_on_the_results": {"remarks": ["HSE06's highest filled and lowest empty levels at Γ, which may be a defect's, lie 2.62, 2.45, 2.50, 2.66 eV apart in the cells. It puts the six levels on each side of the gap 1.23 eV further apart, on average, than r²SCAN does.", "No Tauc gap is given, since the fitted line ends below the cells' lowest transitions.", "The cells' own indices are 2.004, 2.030, 1.998, 2.009, and those cells' mean density is 5.582 g/cm³."]}, "run_times": ["r²SCAN response to a field in our DFT code, 4 runs (97 to 102 atoms): 27 to 31 s each on one H100."]}